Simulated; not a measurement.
{"formula": "La10Si8O3", "space_group": "P6/mmm", "property": "phonon spectrum", "method": {"name": "harmonic phonons by finite displacements in r²SCAN", "program": "Our DFT code for the forces and phonopy 4.13 for the interpolation, with our own scripts for the force constants and sums", "known_error": "In our tests of r²SCAN, 11 of 136 crystals with a measured structure had an imaginary mode, and in 7 crystals whose lowest mode was at 20i to 73i cm⁻¹, VASP's lay within 9 cm⁻¹ of it."}, "notes": ["The force constants are from frozen waves at 6 distinct wavevectors, on a superlattice that is at least 18 Å across.", "The electrons are smeared by 0.15 eV, which weakens any anomaly that comes from the Fermi surface.", "The zone's boundary is listed only where a wave doubles the cell.", "In a metal an imaginary mode can depend on the functional: in our test on a compound without moments, one of about 70i cm⁻¹ in r²SCAN was a real 75 in PBEsol.", "The k-points can move a metal's low modes far: in our tests a denser mesh raised one by half in one metal, and made a large imaginary one real in another.", "The dispersion's lines are in the reciprocal axes of the conventional cell, and run from Γ up to the wave that doubles the primitive cell. A point with * is interpolated, which is least sure for the lowest branches, and can make a real mode imaginary. A mode with * that lies below the lowest calculated one may be the interpolation's own error.", "A negative frequency is an imaginary one."], "caution": "Some of these results are doubtful; see the notes after them.", "structure": {"cell": {"a": 10.982, "c": 4.679}, "sites": [["La", "1a", 0, 0, 0], ["La", "3g", 0.5, 0, 0.5], ["La", "6l", 0.2097, 0.4194, 0], ["Si", "2d", "1/3", "2/3", 0.5], ["Si", "6k", 0.2172, 0, 0.5], ["O", "3f", 0.5, 0, 0]], "relaxed_in": "r²SCAN", "starting_structure": "a measured one from the Crystallography Open Database"}, "values": {"has_imaginary_modes": true, "most_imaginary_frequency_cm-1": -80, "most_imaginary_at": "M", "highest_frequency_cm-1": 519, "optical_frequencies_at_gamma_cm-1": [-78, -78, -22, 39, 48, 48, 63, 82, 82, 87, 87, 91, 94, 94, 96, 98, 100, 108, 108, 111, 111, 115, 115, 118, 118, 119, 120, 120, 128, 147, 165, 165, 166, 170, 173, 178, 178, 194, 199, 199, 200, 200, 205, 205, 213, 213, 223, 223, 245, 245, 247, 330, 338, 338, 386, 386, 390, 390, 392, 413], "frequencies_at_zone_boundary_cm-1": {"M": [-80, -64, -46, 38, 44, 50, 52, 59, 64, 72, 75, 77, 77, 80, 83, 85, 94, 97, 100, 101, 102, 104, 105, 106, 114, 115, 116, 117, 117, 120, 125, 142, 142, 164, 164, 169, 173, 175, 176, 178, 195, 200, 200, 200, 201, 203, 205, 210, 216, 222, 228, 234, 234, 252, 326, 339, 341, 388, 388, 390, 391, 393, 412], "A": [-16, 42, 42, 52, 52, 52, 54, 80, 80, 84, 84, 87, 88, 88, 88, 91, 91, 91, 91, 94, 100, 105, 105, 108, 114, 114, 118, 118, 119, 129, 158, 164, 170, 170, 177, 188, 188, 193, 201, 201, 209, 210, 210, 211, 211, 221, 221, 224, 224, 227, 227, 228, 229, 241, 311, 341, 341, 386, 386, 401, 510, 510, 519], "L": [32, 45, 46, 51, 60, 61, 70, 72, 74, 77, 77, 85, 85, 86, 86, 90, 90, 90, 93, 94, 106, 108, 108, 110, 114, 116, 119, 120, 123, 128, 156, 163, 163, 163, 189, 189, 192, 196, 201, 202, 208, 208, 210, 211, 216, 216, 217, 219, 223, 224, 225, 228, 229, 245, 308, 341, 342, 385, 388, 407, 510, 512, 516]}, "dispersion_cm-1": {"(ζ, 0, 0)": {"ζ = 0": [-78, -78, -22, 0, 0, 0, 39, 48, 48, 63, 82, 82, 87, 87, 91, 94, 94, 96, 98, 100, 108, 108, 111, 111, 115, 115, 118, 118, 119, 120, 120, 128, 147, 165, 165, 166, 170, 173, 178, 178, 194, 199, 199, 200, 200, 205, 205, 213, 213, 223, 223, 245, 245, 247, 330, 338, 338, 386, 386, 390, 390, 392, 413], "ζ = 1/4*": [-79, -73, -33, 23, 27, 41, 46, 49, 59, 69, 71, 79, 82, 87, 87, 94, 98, 98, 100, 101, 102, 104, 107, 108, 113, 115, 116, 117, 119, 119, 127, 133, 146, 164, 165, 167, 171, 174, 177, 178, 194, 200, 200, 200, 202, 204, 205, 211, 211, 223, 226, 238, 240, 251, 328, 339, 340, 387, 387, 391, 391, 391, 412], "ζ = 1/2": [-80, -64, -46, 38, 44, 50, 52, 59, 64, 72, 75, 77, 77, 80, 83, 85, 94, 97, 100, 101, 102, 104, 105, 106, 114, 115, 116, 117, 117, 120, 125, 142, 142, 164, 164, 169, 173, 175, 176, 178, 195, 200, 200, 200, 201, 203, 205, 210, 216, 222, 228, 234, 234, 252, 326, 339, 341, 388, 388, 390, 391, 393, 412]}, "(ζ, ζ, 0)": {"ζ = 0": [-78, -78, -22, 0, 0, 0, 39, 48, 48, 63, 82, 82, 87, 87, 91, 94, 94, 96, 98, 100, 108, 108, 111, 111, 115, 115, 118, 118, 119, 120, 120, 128, 147, 165, 165, 166, 170, 173, 178, 178, 194, 199, 199, 200, 200, 205, 205, 213, 213, 223, 223, 245, 245, 247, 330, 338, 338, 386, 386, 390, 390, 392, 413], "ζ = 1/3*": [-80, -56, -56, 38, 56, 56, 57, 57, 61, 69, 69, 73, 73, 83, 90, 90, 92, 94, 99, 99, 100, 105, 105, 106, 115, 115, 116, 116, 118, 123, 123, 142, 142, 164, 164, 170, 173, 175, 175, 178, 195, 199, 199, 200, 200, 204, 204, 209, 222, 225, 225, 234, 234, 251, 325, 341, 341, 388, 389, 389, 392, 392, 411], "ζ = 1/2": [-80, -64, -46, 38, 44, 50, 52, 59, 64, 72, 75, 77, 77, 80, 83, 85, 94, 97, 100, 101, 102, 104, 105, 106, 114, 115, 116, 117, 117, 120, 125, 142, 142, 164, 164, 169, 173, 175, 176, 178, 195, 200, 200, 200, 201, 203, 205, 210, 216, 222, 228, 234, 234, 252, 326, 339, 341, 388, 388, 390, 391, 393, 412]}, "(0, 0, ζ)": {"ζ = 0": [-78, -78, -22, 0, 0, 0, 39, 48, 48, 63, 82, 82, 87, 87, 91, 94, 94, 96, 98, 100, 108, 108, 111, 111, 115, 115, 118, 118, 119, 120, 120, 128, 147, 165, 165, 166, 170, 173, 178, 178, 194, 199, 199, 200, 200, 205, 205, 213, 213, 223, 223, 245, 245, 247, 330, 338, 338, 386, 386, 390, 390, 392, 413], "ζ = 1/4": [-47, -47, -28, 41, 52, 52, 60, 60, 69, 75, 77, 80, 80, 89, 89, 93, 93, 93, 102, 104, 104, 109, 109, 110, 113, 113, 115, 115, 115, 135, 156, 160, 167, 167, 167, 167, 168, 190, 196, 196, 196, 202, 208, 208, 208, 210, 210, 214, 214, 226, 226, 234, 234, 246, 321, 340, 340, 389, 389, 407, 458, 458, 462], "ζ = 1/2": [-16, 42, 42, 52, 52, 52, 54, 80, 80, 84, 84, 87, 88, 88, 88, 91, 91, 91, 91, 94, 100, 105, 105, 108, 114, 114, 118, 118, 119, 129, 158, 164, 170, 170, 177, 188, 188, 193, 201, 201, 209, 210, 210, 211, 211, 221, 221, 224, 224, 227, 227, 228, 229, 241, 311, 341, 341, 386, 386, 401, 510, 510, 519]}}, "density_of_states": {"bin_width_cm-1": 40, "percent_of_modes": [2, 14, 25, 7, 13, 20, 2, 1, 4, 4, 3, 1, 2], "percent_imaginary": 3.4}, "mean_frequency_cm-1": null, "zero_point_energy_meV_per_atom": null, "vibrational_entropy_J_per_K_mol_atoms": null, "isochoric_heat_capacity_J_per_K_mol_atoms": null}, "ground_state": {"method": "r²SCAN", "program": "our DFT code", "energy_above_hull_meV_per_atom": 8, "magnetic_order": "none"}, "notes_on_the_results": {"notes": ["The imaginary modes weren't calculated again with more k-points, although too few can make one where the bands are steep.", "There are imaginary modes at 5 of the 6 wavevectors that were calculated. The lowest calculated mode is 80i cm⁻¹ at M. It has 69% of its kinetic energy on O and 28% on La, and moves the atoms mostly perpendicular to c. O moves furthest. So the crystal, as calculated, would distort at 0 K, unless zero-point motion prevents it. Heat can make such a structure stable, which harmonic phonons can't show.", "The sums over the modes don't count as values, since they need every mode to be real. With every imaginary mode, which is 3.4% of all, taken as a real one of the same size, the sums over the zone give a mean frequency of 173 cm⁻¹, a zero-point energy of 32.1 meV per atom, and at 298 K an entropy of 35.5 and a heat capacity of 23.1 J/(K·mol of atoms). The lowest gap in the spectrum runs from 252 to 308 cm⁻¹."]}, "run_times": {"this_property": ["Our DFT code, r²SCAN single point, 38 runs: from 25 s (21 atoms, 432 k-points) to 8.9 min (42 atoms, 216 k-points) on 16 vCPUs (AMD EPYC), summing to 3.2 h.", "Our DFT code, r²SCAN single point, 14 runs (84 atoms, 108 k-points): 7.0 to 8.9 min each on 32 vCPUs (AMD EPYC), summing to 1.8 h.", "phonopy, phonon spectrum and thermal properties from given force constants (21 atoms): 2 s on 4 vCPUs (Intel Xeon).", "phonopy, phonon density of states from given force constants (21 atoms): 1 s on 4 vCPUs (Intel Xeon).", "phonopy, phonon dispersion from given force constants (21 atoms): 1 s on 4 vCPUs (Intel Xeon).", "Together these used 108 vCPU-hours."]}}